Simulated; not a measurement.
{"formula": "Ba8V7O22", "space_group": "C2/m", "property": "electric field gradients and quadrupole couplings", "method": {"name": "r²SCAN+U (U = 1 eV on V)", "program": "dft", "known_error": "In our tests on 74 crystals, none a known magnet or with a U, 83 quadrupole couplings lay typically 10% from the measured ones, but small ones can be far off, and in four salts with nearly degenerate d orbitals Fe's Mössbauer splittings were mostly 1.6 to 3 times too large."}, "notes": ["The gradients are for atoms at rest. Vzz is the tensor's principal value of largest size. A coupling is the size of eQVzz/h, for the isotope's tabulated quadrupole moment Q (Stone, IAEA, INDC(NDS)-0833, 2021). A site's number counts its element's sites in the structure's order.", "The gradients are those of the magnetic state, whose order, uneven filling of the orbitals or slight distortion can give a site a gradient or an asymmetry that the structure's symmetry forbids. Where it makes a site's atoms differ, the largest is given. An NQR line leaves out the hyperfine field of that order, which would split it.", "The remaining notes are on the crystal's structure and ground state.", "In our tests on oxides, the gap in r²SCAN with a U missed measured ones by 0.5 eV on average, and was about as often too wide as too narrow.", "r²SCAN+U can choose the wrong magnetic order, or give one to a crystal that really has none.", "With a U, an order of the d orbitals can distort a crystal far more than it really does."], "caution": "Some of these results are doubtful; see the notes after them.", "structure": {"cell": {"a": 10.033, "b": 5.775, "c": 19.442, "beta": 100.34}, "sites": [["Ba", "4i", 0.1198, 0, 0.3157], ["Ba", "4i", 0.1808, 0, 0.5435], ["Ba", "4i", 0.3171, 0, 0.9526], ["Ba", "4i", 0.3911, 0, 0.1674], ["V", "2a", 0, 0, 0], ["V", "4i", 0.046, 0, 0.1339], ["V", "4i", 0.2549, 0, 0.7679], ["V", "4i", 0.4626, 0, 0.3963], ["O", "4i", 0.0991, 0, 0.7997], ["O", "4i", 0.1714, 0, 0.0615], ["O", "4i", 0.2559, 0, 0.68], ["O", "4i", 0.3174, 0, 0.4317], ["O", "4i", 0.4114, 0, 0.3083], ["O", "8j", 0.0532, 0.2258, 0.934], ["O", "8j", 0.0545, 0.2561, 0.4241], ["O", "8j", 0.1495, 0.2509, 0.1921]], "relaxed_in": "r²SCAN+U (U = 1 eV on V)", "starting_structure": "a measured one from the Crystallography Open Database"}, "values": {"sites": {"Ba1": {"Vzz_1e21_V_per_m2": -16.6, "asymmetry": 0.09, "isotope": "137Ba", "quadrupole_coupling_size_MHz": 94.4, "highest_NQR_line_MHz": 47.3}, "Ba2": {"Vzz_1e21_V_per_m2": -9.49, "asymmetry": 0.02, "isotope": "137Ba", "quadrupole_coupling_size_MHz": 54.1, "highest_NQR_line_MHz": 27.1}, "Ba3": {"Vzz_1e21_V_per_m2": 7.74, "asymmetry": 0.07, "isotope": "137Ba", "quadrupole_coupling_size_MHz": 44.2, "highest_NQR_line_MHz": 22.1}, "Ba4": {"Vzz_1e21_V_per_m2": -8.98, "asymmetry": 0.04, "isotope": "137Ba", "quadrupole_coupling_size_MHz": 51.2, "highest_NQR_line_MHz": 25.6}, "V1": {"Vzz_1e21_V_per_m2": -7.04, "asymmetry": 0.06, "Vzz_axis": "at 68° to its shortest bond (to O)", "isotope": "51V", "quadrupole_coupling_size_MHz": 8.86, "highest_NQR_line_MHz": 1.9}, "V2": {"Vzz_1e21_V_per_m2": -5.15, "asymmetry": 0.29, "Vzz_axis": "at 71° to its shortest bond (to O)", "isotope": "51V", "quadrupole_coupling_size_MHz": 6.47, "highest_NQR_line_MHz": 1.38}, "V3": {"Vzz_1e21_V_per_m2": -3.99, "asymmetry": 0.32, "Vzz_axis": "at 55° to its shortest bond (to O)", "isotope": "51V", "quadrupole_coupling_size_MHz": 5.01, "highest_NQR_line_MHz": 1.06}, "V4": {"Vzz_1e21_V_per_m2": 1.97, "asymmetry": 0.68, "Vzz_axis": "towards a neighbouring O", "isotope": "51V", "quadrupole_coupling_size_MHz": 2.48, "highest_NQR_line_MHz": 0.505}, "O1": {"Vzz_1e21_V_per_m2": -2.21, "asymmetry": 0.97, "isotope": "17O", "quadrupole_coupling_size_MHz": 1.37, "highest_NQR_line_MHz": 0.363}, "O2": {"Vzz_1e21_V_per_m2": 1.82, "asymmetry": 0.42, "isotope": "17O", "quadrupole_coupling_size_MHz": 1.13, "highest_NQR_line_MHz": 0.327}, "O3": {"Vzz_1e21_V_per_m2": -1.26, "asymmetry": 0.91, "isotope": "17O", "quadrupole_coupling_size_MHz": 0.779, "highest_NQR_line_MHz": 0.209}, "O4": {"Vzz_1e21_V_per_m2": -1.97, "asymmetry": 0.43, "isotope": "17O", "quadrupole_coupling_size_MHz": 1.22, "highest_NQR_line_MHz": 0.353}, "O5": {"Vzz_1e21_V_per_m2": 0.9, "asymmetry": 0.15, "isotope": "17O", "quadrupole_coupling_size_MHz": 0.558, "highest_NQR_line_MHz": 0.167}, "O6": {"Vzz_1e21_V_per_m2": -2.58, "asymmetry": 0.66, "isotope": "17O", "quadrupole_coupling_size_MHz": 1.59, "highest_NQR_line_MHz": 0.446}, "O7": {"Vzz_1e21_V_per_m2": -1.91, "asymmetry": 0.37, "isotope": "17O", "quadrupole_coupling_size_MHz": 1.18, "highest_NQR_line_MHz": 0.345}, "O8": {"Vzz_1e21_V_per_m2": 3.06, "asymmetry": 0.35, "isotope": "17O", "quadrupole_coupling_size_MHz": 1.89, "highest_NQR_line_MHz": 0.555}}}, "ground_state": {"method": "r²SCAN+U", "program": "dft", "energy_above_hull_meV_per_atom": 0, "magnetic_order": "ferromagnetic", "kind_of_order_is_decided_in_this_method": false}, "notes_on_the_results": {"notes": ["By Löwdin's projections, V1's d orbitals hold 3.25 electrons, and dxy + dx²−y² − (dxz + dyz)/2 − dz² is −0.46, with z along the axis of Vzz; V2's d orbitals hold 3.34 electrons, and dxy + dx²−y² − (dxz + dyz)/2 − dz² is −0.44, with z along the axis of Vzz; V3's d orbitals hold 3.31 electrons, and dxy + dx²−y² − (dxz + dyz)/2 − dz² is −0.32, with z along the axis of Vzz. These counts move charge from anions to cations, so they compare only between sites with like neighbours, and to about 0.03 electron. A positive imbalance makes Vzz more positive, but uneven p orbitals, which aren't counted, often outweigh it.", "Where the asymmetry is near 1, Vzz's sign and axis say little.", "The remaining notes are on the crystal's structure and ground state.", "The crystal's relaxation began in space group R-3m with 37 atoms in the primitive cell, and didn't keep that symmetry.", "The lowest calculated mixture of competing phases rests on the fitted energy of V, with which that metal's compounds are usually off by 0.1 eV for each of its atoms, and seldom by over 0.3. Alloys and other metal-rich compounds of V are left out in r²SCAN+U, and one of them might lower the mixture.", "The electrons with a U may settle in several states, and this is the lowest that a search found in this cell."]}, "run_times": {"this_property": ["r²SCAN+U single point with electric field gradients (74 atoms, 48 k-points, spin-polarised): 6.7 min on 16 vCPUs (AMD EPYC).", "r²SCAN+U single point (74 atoms, 48 k-points, spin-polarised): 5.3 min on 32 vCPUs (AMD EPYC).", "Together these used 4.6 vCPU-hours."]}}